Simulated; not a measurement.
{"formula": "SrAg2SnSe3S", "space_group": "P1", "property": "refractive index and optical absorption", "method": {"name": "r²SCAN+rVV10 by independent particles, moved to HSE06's gap, without excitons, local fields, phonons or spin–orbit coupling", "program": "dft", "known_error": "In our tests on 54 crystals with direct gaps over 1.2 eV, it missed the refractive index measured below the gap by 3% on average, while Abbe numbers were about a quarter too high, and absorption near the edge was often only half the measured."}, "notes": ["The onsets share the error of HSE06's gap. In our tests on 80 compounds of Cu or Ag, HSE06 missed the measured gap by 0.35 eV on average, and was usually too narrow.", "Coordinates of k are in the reciprocal axes of the conventional cell.", "The remaining notes are on the crystal's structure and ground state.", "r²SCAN+rVV10 puts Cu's and Ag's filled d levels too high, so such a compound's gap is typically 0.6 to 1.1 eV too narrow, and can close."], "caution": "Some of these results are doubtful; see the notes after them.", "values": {"refractive_index_at_long_wavelengths": 2.67, "electronic_permittivity": 7.13, "refractive_index_at_589_nm": 3.03, "refractive_index_at_589_nm_by_polarisation": {"at 50° from a": 2.76, "nearly perpendicular to the bc plane": 3.13, "at 37° from c": 3.18}, "birefringence_at_long_wavelengths": 0.26, "birefringence_at_589_nm": 0.422, "abbe_number": null, "onset_of_direct_absorption_at_1_per_μm_eV": 1.92, "onset_above_band_gap_eV": 1.2, "onset_of_direct_absorption_at_10_per_μm_eV": 2.61, "direct_absorption_at_589_nm_per_μm": 1.8, "efficiency_of_an_ideal_solar_cell_0.5_μm_thick_by_direct_absorption_percent": 8.0}, "structure": {"cell": {"a": 6.435, "b": 6.463, "c": 6.484, "alpha": 104.26, "beta": 111.33, "gamma": 113.18}, "sites": [["Ag", "1a", 0, 0, 0], ["Ag", "1a", 0.0037, 0.6145, 0.647], ["Sr", "1a", 0.5048, 0.8215, 0.3325], ["Sn", "1a", 0.4916, 0.3194, 0.8288], ["Se", "1a", 0.4995, 0.9376, 0.854], ["Se", "1a", 0.5004, 0.3449, 0.4483], ["Se", "1a", 0.9067, 0.7069, 0.2103], ["S", "1a", 0.1046, 0.2967, 0.8168]], "relaxed_in": "r²SCAN+rVV10", "starting_structure": "a calculated one from the Open Quantum Materials Database"}, "ground_state": {"method": "r²SCAN+rVV10", "program": "dft", "energy_above_hull_meV_per_atom": 19, "magnetic_order": "none"}, "notes_on_the_results": {"notes": ["Every transition is moved up by 0.56 eV, which makes the least direct gap 1.21 eV, as in HSE06. The band gap in HSE06 is 0.72 eV, and without phonons nothing is absorbed between the two.", "The transition across r²SCAN+rVV10's least direct gap, at the zone-boundary point k = (−0.5, 0.5, 0.5), is weak: its Kane energy 2|p|²/m is 0.05 eV, as a mean over polarisations. The first transition at that point whose mean Kane energy is 1 eV or more lies 1.46 eV higher.", "Direct absorption that is under 1 per μm, but can still matter in a thick piece, begins at the least direct gap of 1.21 eV.", "Some polarisation reaches 1 per μm at 1.74 eV, and at 2.22 eV all of them do, a spread of 0.47 eV. The first polarisation lies at 54° from c and the last at 51° from c, 89° apart.", "Up to 8 eV, the mean ε₂, smoothed, has peaks of 8.0 at 3.5 eV, 7.7 at 4.7 eV and 8.5 at 6.0 eV.", "Light of 589 nm lies above the direct gap, so the index there is the real part of a complex one, which we haven't tested and which can change fast with the wavelength. The mean index rises by 0.3347 from 656 to 486 nm, for an Abbe number of 6.1, which doesn't count, since the crystal absorbs at or near those wavelengths.", "Sunlight (AM1.5G) offers 59.5 mA/cm² above the band gap of 0.72 eV, of which a film 500 nm thick on a mirror, with no reflection at its front, absorbs 20.7 by direct transitions. With only the radiative loss of a perfect absorber with that gap, a film's efficiency would be 8.0%. With so indirect a gap a real film also absorbs with a phonon's help, as silicon does, and could be far more efficient."]}, "run_times": {"this_property": ["HSE06 single point with band energies (8 atoms, 100 k-points, bands at 2 k-points): 70 s on 16 vCPUs (AMD EPYC).", "HSE06 single point (8 atoms, 100 k-points): 3.3 min on 16 vCPUs (AMD EPYC).", "r²SCAN+rVV10 single point with independent-particle optics, 2 runs (8 atoms, 180 k-points): 25 s (1 k-point for the optics, 18 empty bands) and 2.9 min (43 empty bands) on 16 vCPUs (AMD EPYC).", "Together these used 2.1 vCPU-hours."]}}